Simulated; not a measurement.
{"formula": "YPt7", "space_group": "Fm-3m", "property": "Bader charges", "method": {"name": "r²SCAN, with Bader's analysis of the density", "program": "our DFT code", "known_error": "In our tests on over 100 crystals, our DFT code's and VASP's mean charges of an element differed by 0.01 e in the median, and by about 0.3 e at most, in perchlorates, where our DFT code's match a calculation with all the electrons."}, "notes": ["Sites are numbered by element in the order of the structure's list, and are given only where an element's atoms differ by 0.05 e or more.", "A Bader charge is not an oxidation state: in a salt it's usually smaller, and in an alloy it also counts how the atoms share the space.", "Our own script averages the atoms' charges, and gives any maximum of the density on a bond between two like atoms of a non-metal or metalloid to those atoms.", "Electrons between the atoms, as in an electride, count as an atom's unless the density has a maximum there.", "The values leave out spin–orbit coupling."], "values": {"mean_charges_e": {"Y": 1.79, "Pt": -0.26}, "charges_of_unlike_sites_e": {"Pt1": -0.01, "Pt2": -0.3}, "mean_basin_volumes_Å3": {"Y": 11.7, "Pt": 16.9}}, "structure": {"cell": {"a": 8.035}, "sites": [["Y", "4a", 0, 0, 0], ["Pt", "4b", 0.5, 0.5, 0.5], ["Pt", "24d", 0, 0.25, 0.25]], "relaxed_in": "r²SCAN", "starting_structure": "a calculated one from the Alexandria database"}, "ground_state": {"method": "r²SCAN", "program": "our DFT code", "energy_above_hull_meV_per_atom": 53, "magnetic_order": "none"}, "run_times": {"this_property": ["Our DFT code, r²SCAN single point with Bader charges (8 atoms, 9×9×9 k-mesh): 9 s on 4 vCPUs (AMD EPYC)."]}}